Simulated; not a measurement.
{"formula": "BaIn2Se4", "space_group": "Cccm", "property": "band gap under pressure", "method": {"name": "r²SCAN+rVV10, from cells of slightly less and more volume with the shape and atoms relaxed, at 0 K", "program": "dft", "known_error": "In our tests of r²SCAN on nine mostly stiff crystals without moments, the gap's dE/d ln V was on average 1.0 eV from the measured one and its dE/dP 7 meV per GPa, though a soft crystal's error per GPa can be many times that."}, "notes": ["The remaining notes are on the crystal's structure and ground state.", "The gap in r²SCAN+rVV10 is typically 20 to 30% too narrow, by our tests."], "caution": "The crystal's structure or ground state is in some doubt; see the notes after the results.", "values": {"gap_slope_with_pressure_meV_per_GPa": 35.0, "gap_slope_with_log_volume_eV": -1.03, "least_direct_gap_slope_with_log_volume_eV": -1.04, "hydrostatic_bulk_modulus_GPa": 29.5}, "structure": {"cell": {"a": 6.778, "b": 11.29, "c": 11.413}, "sites": [["Ba", "4a", 0, 0, 0.25], ["In", "8l", 0.0021, 0.2672, 0], ["Se", "8k", 0.25, 0.25, 0.1742], ["Se", "8l", 0.2275, 0.9239, 0]], "relaxed_in": "r²SCAN+rVV10", "starting_structure": "a calculated one from the Open Quantum Materials Database"}, "ground_state": {"method": "r²SCAN+rVV10", "program": "dft", "energy_above_hull_meV_per_atom": 7, "band_gap_eV": 2.36, "magnetic_order": "none"}, "notes_on_the_results": {"notes": ["With 2% less and more volume (steps of 0.02 in ln V), and the shape and atoms relaxed, the pressure changes by +0.62 and −0.56 GPa, which is a bulk modulus of 29.5 GPa. Each 1% of volume changes a by 0.19%, b by 0.42% and c by 0.39%.", "The r²SCAN+rVV10 gap changes by +20 meV when squeezed and by −21 meV when stretched, so dE/d ln V is −1.03 eV and dE/dP is 35.0 meV per GPa.", "The gap stays direct, so the least direct gap has nearly the same slope.", "The remaining notes are on the crystal's structure and ground state.", "The crystal lies 7 meV per atom above another structure of this formula, one from the Materials Project in space group Fddd."]}, "run_times": {"this_property": ["r²SCAN+rVV10 relaxation in a fixed cell, 6 runs (14 atoms, 108 k-points): from 7 s (1 step) to 31 s (4 steps) on 16 vCPUs, summing to 2.0 min.", "r²SCAN+rVV10 single point with band energies, 3 runs (14 atoms, 24 k-points, bands at 23 k-points): 6 to 15 s each on 16 vCPUs (Intel Xeon), summing to 29 s.", "Together these used 39 vCPU-minutes."]}}